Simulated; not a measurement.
{"formula": "La5RhSb2", "space_group": "Pnma", "property": "Bader charges", "method": {"name": "r²SCAN+rVV10, with Bader's analysis of the density", "program": "our DFT code", "known_error": "In our tests on over 100 crystals, our DFT code's and VASP's mean charges of an element differed by 0.01 e in the median, and by about 0.3 e at most, in perchlorates, where our DFT code's match a calculation with all the electrons."}, "notes": ["Sites are numbered by element in the order of the structure's list, and are given only where an element's atoms differ by 0.05 e or more.", "A Bader charge is not an oxidation state: in a salt it's usually smaller, and in an alloy it also counts how the atoms share the space.", "Our own script averages the atoms' charges, and gives any maximum of the density on a bond between two like atoms of a non-metal or metalloid to those atoms.", "The values leave out spin–orbit coupling."], "caution": "Some of these results are doubtful; see the notes after them.", "structure": {"cell": {"a": 12.843, "b": 9.219, "c": 8.346}, "sites": [["La", "4c", 0.003, 0.25, 0.0435], ["La", "4c", 0.1991, 0.25, 0.6261], ["La", "4c", 0.2955, 0.25, 0.1499], ["La", "8d", 0.0641, 0.538, 0.3127], ["Rh", "4c", 0.0136, 0.25, 0.4273], ["Sb", "8d", 0.1734, 0.0064, 0.9231]], "relaxed_in": "r²SCAN+rVV10", "starting_structure": "a calculated one from the Alexandria database"}, "values": {"mean_charges_e": null}, "ground_state": {"method": "r²SCAN+rVV10", "program": "our DFT code", "energy_above_hull_meV_per_atom": 0, "magnetic_order": "ferromagnetic", "kind_of_order_is_decided_in_this_method": false}, "notes_on_the_results": {"notes": ["A run for this analysis departs from the ground state's: a moment differs by 0.20 μB. So one of the two isn't converged, or they are in different states. For that reason its figures, which follow, don't count as the crystal's values.", "Bader charges, in e, as each element's mean: La +1.13, Rh −2.06 and Sb −1.78.", "Where an element's atoms differ, their charges by site are: La1 +1.01, La2 +1.24, La3 +1.31 and La4 +1.03.", "The atoms' regions have mean volumes, in Å³, of: La 26.6, Rh 32.6 and Sb 40.9.", "The remaining notes are on the crystal's structure and ground state.", "The magnetic order is undecided, since a rougher run with opposed spins, which are slight within the atomic spheres, ended near or below parallel spins and wasn't followed up. DFT often gives a metal weak moments that the real one lacks, so this one's may not be real."]}, "run_times": {"this_property": ["Our DFT code, r²SCAN+rVV10 single point with Bader charges (32 atoms, 96 k-points, spin-polarised): 10 min on 16 vCPUs (Intel Xeon)."]}}